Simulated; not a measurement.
{"formula": "CaPt3Si2", "space_group": "C2/m", "property": "optical response and colour of a metal", "method": {"name": "r²SCAN", "program": "dft", "known_error": "In our tests on 21 metals, its reflectance near 633 nm missed the measured one by 4 percentage points in the median, but by 19 to 28 in copper, TiN and AuAl₂, and in an earlier test by 38 in VN."}, "notes": ["The spectrum is that of independent particles, without local fields or spin–orbit coupling. The free electrons' damping isn't calculated, but taken as 0.1 eV. The transitions between bands are smeared by 0.1 eV, and their lifetimes, which would smooth peaks and dips, are left out.", "A reflectance is a flat surface's at normal incidence, and the colour is that of its mirror reflection in daylight. They and ε are means over polarisations. The film is free-standing and has that mean ε, and the sunlight is AM1.5G. The sphere is far smaller than the wavelength, and a value for a range is a mean over photon energy.", "The lowest plasmon is taken as the first energy at which ε₁ rises through zero with an ε₂ under 2, or under 5 if that zero is sharp. The strongest peak of energy loss can lie far higher. Over 8 eV ε₁ often grazes zero, so the plasmon can be many eV wide, and another zero could have counted. Its energy hasn't been tested against measurement."], "structure": {"cell": {"a": 14.578, "b": 4.072, "c": 7.647, "beta": 113.18}, "sites": [["Ca", "4i", 0.16, 0, 0.0786], ["Pt", "4i", 0.0269, 0, 0.3337], ["Pt", "4i", 0.3222, 0, 0.5806], ["Pt", "4i", 0.3814, 0, 0.2682], ["Si", "4i", 0.1714, 0, 0.6367], ["Si", "4i", 0.4846, 0, 0.8372]], "relaxed_in": "r²SCAN", "starting_structure": "a calculated one from the Alexandria database"}, "values": {"unscreened_plasma_energy_of_free_electrons_eV": 3.88, "least_unscreened_plasma_energy_over_polarisations_eV": 2.6, "polarisation_of_plasmon_and_onset": "in the direction in which the crystal conducts best", "lowest_plasmon_eV": 18.32, "interband_onset_eV": null, "reflectance_percent": {"450 nm": 51, "550 nm": 56, "633 nm": 58, "650 nm": 59}, "permittivity_at_633_nm": {"ε1": -6.8, "ε2": 17}, "interband_ε2": {"0.5 eV": 58, "0.75 eV": 57, "1 eV": 39, "1.25 eV": 30, "1.5 eV": 27, "2 eV": 17, "3 eV": 8.7, "5 eV": 7.0}, "plasmonic_quality_−ε1/ε2_at_633_nm": 0.4, "colour_CIELAB": {"L*": 80, "a*": 0, "b*": 6, "C*": 6}, "sunlight_absorbed_by_an_opaque_piece_percent": 40, "daylight_through_a_10_nm_film_percent": 31, "width_of_hyperbolic_range_eV": 0.0, "absorption_of_a_small_sphere_in_water_um2_per_um3": {"400 to 700 nm": 20, "700 to 1350 nm": 5.1}, "mean_interband_ε2_from_800_to_2500_nm": 41}, "ground_state": {"method": "r²SCAN", "program": "dft", "energy_above_hull_meV_per_atom": 36, "magnetic_order": "none"}, "notes_on_the_results": {"notes": ["The free electrons' plasma energy is 3.88 eV (4.7 along b, 4.0 at 8° from a and 2.6 nearly perpendicular to the ab plane). The plasmon is given for light polarised in the direction in which the crystal conducts best. That polarisation's ε₁ first rises through zero at 3.71 eV, but with an ε₂ of 6.5 that is too damped to count as a plasmon. The lowest zero that is sharp, or has little loss, is the plasmon at 18.32 eV.", "For light polarised in the direction in which the crystal conducts best, the ε₂ of the transitions between bands is already over 1 at 0.3 eV, the lowest energy that is looked at, so no onset is given. A clear window, in which it stays under 1 just above the plasmon, is looked for only where the plasmon lies under 5 eV.", "At 633 nm, by axis, ε is −14 + 18i along b, −9.3 + 22i at 9° from a and 2.6 + 12i nearly perpendicular to the ab plane. Depending on the polarisation, the reflectance runs from 41 to 70%, a contrast of 29 points.", "The absorption of a small sphere of it in water has no strong, clear peak between 0.5 and 5 eV, but rises to 59 μm² per μm³ by 5 eV. The sphere's plasmon needs ε₁ near −3.5 and a small ε₂.", "From 1.31 eV to 3.78 eV, ε₁ is negative for one polarisation and positive for another, and that is the widest of several such stretches. But to count as hyperbolic it has to be larger in size than ε₂ in both, and no such range is 0.05 eV wide. Within that stretch it comes nearest at 2.40 eV, where ε is −8.3 + 11i along b and 4.5 + 11i at 42° from c.", "The remaining notes are on the crystal's structure and ground state.", "Another structure of this formula, one built by analogy with a form of YPt₃Si₂, in space group C2/m too but with its atoms arranged differently, lies 36 meV per atom below the crystal."]}, "run_times": {"this_property": ["r²SCAN single point with independent-particle optics (12 atoms, 324 k-points, 162-point k-mesh for the optics, 175 bands, k·p interpolation between the k-points): 53 s on 16 vCPUs (Intel Xeon)."]}}